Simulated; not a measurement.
{"formula": "ScPd2Zn2", "space_group": "C2/m", "property": "Bader charges", "method": {"name": "r²SCAN, with Bader's analysis of the density", "program": "our DFT code", "known_error": "In our tests on over 100 crystals, our DFT code's and VASP's mean charges of an element differed by 0.01 e in the median, and by about 0.3 e at most, in perchlorates, where our DFT code's match a calculation with all the electrons."}, "notes": ["A Bader charge is not an oxidation state: in a salt it's usually smaller, and in an alloy it also counts how the atoms share the space.", "Our own script averages the atoms' charges, and gives any maximum of the density on a bond between two like atoms of a non-metal or metalloid to those atoms.", "Electrons between the atoms, as in an electride, count as an atom's unless the density has a maximum there."], "values": {"mean_charges_e": {"Sc": 1.62, "Pd": -0.88, "Zn": 0.07}, "mean_basin_volumes_Å3": {"Sc": 10.6, "Pd": 19.8, "Zn": 14.5}}, "structure": {"cell": {"a": 7.696, "b": 4.505, "c": 4.912, "beta": 111.54}, "sites": [["Sc", "2a", 0, 0, 0], ["Pd", "4i", 0.3807, 0, 0.204], ["Zn", "4i", 0.2483, 0, 0.6372]], "relaxed_in": "r²SCAN", "starting_structure": "a calculated one from the Alexandria database"}, "ground_state": {"method": "r²SCAN", "program": "our DFT code", "energy_above_hull_meV_per_atom": 34, "magnetic_order": "none"}, "run_times": {"this_property": ["Our DFT code, r²SCAN single point with Bader charges (5 atoms, 1,089 k-points): 33 s on 4 vCPUs (AMD EPYC)."]}}